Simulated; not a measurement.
{"formula": "Zr7O8N4", "space_group": "P1", "property": "band gap under pressure", "method": {"name": "r²SCAN, from cells of slightly less and more volume with the shape and atoms relaxed, at 0 K", "program": "dft", "known_error": "In our tests of r²SCAN on nine mostly stiff crystals without moments, the gap's dE/d ln V was on average 1.0 eV from the measured one and its dE/dP 7 meV per GPa, though a soft crystal's error per GPa can be many times that."}, "notes": ["The remaining notes are on the crystal's structure and ground state.", "The gap in r²SCAN is typically 20 to 30% too narrow, by our tests."], "structure": {"cell": {"a": 6.204, "b": 6.232, "c": 6.304, "alpha": 99.74, "beta": 99.26, "gamma": 99.22}, "sites": [["Zr", "1a", 0, 0, 0], ["Zr", "1a", 0.091, 0.5736, 0.2775], ["Zr", "1a", 0.3048, 0.1652, 0.5509], ["Zr", "1a", 0.3957, 0.7406, 0.7914], ["Zr", "1a", 0.5471, 0.2563, 0.1104], ["Zr", "1a", 0.6861, 0.8813, 0.4191], ["Zr", "1a", 0.8252, 0.4716, 0.7252], ["O", "1a", 0.0135, 0.968, 0.3309], ["O", "1a", 0.1145, 0.4537, 0.5891], ["O", "1a", 0.1179, 0.6809, 0.9884], ["O", "1a", 0.2639, 0.3109, 0.2318], ["O", "1a", 0.508, 0.4422, 0.8396], ["O", "1a", 0.6034, 0.9328, 0.0881], ["O", "1a", 0.7589, 0.5643, 0.2906], ["O", "1a", 0.8632, 0.285, 0.9813], ["N", "1a", 0.2701, 0.0511, 0.8425], ["N", "1a", 0.362, 0.8028, 0.4707], ["N", "1a", 0.628, 0.211, 0.4779], ["N", "1a", 0.766, 0.795, 0.7305]], "relaxed_in": "r²SCAN", "starting_structure": "a calculated one from the Materials Project"}, "values": {"gap_slope_with_pressure_meV_per_GPa": 5.3, "gap_slope_with_log_volume_eV": -1.15, "least_direct_gap_slope_with_log_volume_eV": -1.05, "hydrostatic_bulk_modulus_GPa": 216}, "ground_state": {"method": "r²SCAN", "program": "dft", "energy_above_hull_meV_per_atom": 15, "band_gap_eV": 3.26, "magnetic_order": "none"}, "notes_on_the_results": {"notes": ["With 2% less and more volume (steps of 0.02 in ln V), and the shape and atoms relaxed, the pressure changes by +4.51 and −4.12 GPa, which is a bulk modulus of 216 GPa. Each 1% of volume changes a by 0.32%, b by 0.35% and c by 0.33%, and the angles too.", "The r²SCAN gap changes by +22 meV when squeezed and by −24 meV when stretched, so dE/d ln V is −1.15 eV and dE/dP is 5.3 meV per GPa.", "The least direct gap changes by +21 meV when squeezed and by −21 meV when stretched, so its dE/d ln V is −1.05 eV and its dE/dP is 4.9 meV per GPa."]}, "run_times": {"this_property": ["r²SCAN relaxation in a fixed cell, 9 runs (19 atoms, 200 k-points): from 51 s to 68 s (both of those: 5 steps) on 16 vCPUs (AMD EPYC), summing to 8.4 min.", "r²SCAN single point with band energies, 3 runs (19 atoms, 48 k-points, bands at 80 k-points): 15 to 16 s each on 16 vCPUs (AMD EPYC), summing to 47 s.", "Together these used 2.5 vCPU-hours."]}}